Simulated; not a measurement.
{"formula": "CsTlCuF6", "space_group": "Imma", "property": "effective masses", "method": {"name": "r²SCAN without spin–orbit coupling or phonons, as the bare bands' conductivity masses, averaged over each edge's carriers at 300 K", "program": "The DFT code and BoltzTraP2 26.3.1", "known_error": "We have no test on magnets or on bands as narrow as its holes', whose masses depend strongly on the functional, and whose real carriers often hop as small polarons."}, "notes": ["A carrier's mass is the harmonic mean over directions.", "The distance to the next band is the least at one k-point, among the states within 0.1 eV of the edge.", "The moments are held in their order, which a real crystal may have lost at 300 K. Another order, even of nearly the same energy, can halve or double a heavy mass.", "Values are capped at 50 mₑ. A heavier mass is only rough, and the interpolation's noise can make it far too light.", "The remaining notes are on the crystal's structure and ground state.", "r²SCAN can choose the wrong magnetic order, or give one to a crystal that really has none."], "caution": "Some of these results are doubtful; see the notes after them.", "values": {"electron_mass_mₑ": 1.7, "electron_masses_by_direction_mₑ": {"along c": 1.6, "along b": 1.7, "along a": 1.8}, "electron_density_of_states_mass_mₑ": 1.6, "effective_density_of_conduction_states_at_300_K_per_cm3": 4.9e+19, "distance_to_the_next_conduction_band_of_its_spin_eV": 0.18, "hole_mass_mₑ": 3.2, "hole_masses_by_direction_mₑ": {"along c": 1.8, "along b": 2.6, "along a": "over 50"}, "hole_density_of_states_mass_mₑ": 4.8, "effective_density_of_valence_states_at_300_K_per_cm3": 2.7e+20, "distance_to_the_next_valence_band_of_its_spin_eV": 0.12}, "structure": {"cell": {"a": 7.3, "b": 8.008, "c": 10.919}, "sites": [["Cs", "4e", 0, 0.25, 0.5866], ["Tl", "4a", 0, 0, 0], ["Cu", "4c", 0.25, 0.25, 0.25], ["F", "4e", 0, 0.25, 0.2841], ["F", "4e", 0, 0.25, 0.9084], ["F", "16j", 0.2243, 0.0671, 0.1174]], "relaxed_in": "r²SCAN", "starting_structure": "a calculated one from the Materials Project"}, "ground_state": {"method": "r²SCAN", "program": "dft", "energy_above_hull_meV_per_atom": 12, "magnetic_order": "antiferromagnetic"}, "notes_on_the_results": {"notes": ["Holes: 1.81 mₑ along c, 2.62 along b and 1100 along a, with a harmonic mean of 3.21. Their density-of-states mass, with all bands and valleys, is 4.85 mₑ. At the edge's own wavevector, the next band of its spin lies 0.31 eV lower. Among the states within 0.1 eV of the edge, that vertical distance falls to about 0.12 eV.", "The gap of these bands, 0.74 eV, is well under HSE06's, 3.14, but HSE06 can overstate the gaps of such compounds, so either may be the nearer.", "The magnetic cell is twice as large as the crystal's primitive cell. That folds the bands, so the next band can be the same one, brought from another wavevector.", "The remaining notes are on the crystal's structure and ground state.", "Without a U, the gap in r²SCAN of a compound with moments on an open d shell can be several times too narrow."]}, "run_times": {"this_property": ["r²SCAN single point with band energies, 6 runs (36 atoms, 72 k-points, spin-polarised): from 50 s (bands at 9 k-points) to 3.4 min (bands at 320 k-points) on 16 vCPUs (Intel Xeon), summing to 12 min.", "BoltzTraP2, band interpolation and Boltzmann transport (36 atoms, 8 bands, 252 irreducible k-points): 9 s on 4 vCPUs (AMD EPYC).", "Together these used 3.3 vCPU-hours."]}}